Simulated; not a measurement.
{"material": "amorphous As₂₁Ge₁₇Te₆₂", "family": "infrared chalcogenide glasses", "design": {"base": "Te", "second": "Ge", "second_percent": 17, "third": "As", "third_percent": 21, "fourth": null, "fourth_percent": 0}, "nominal_atomic_percent": {"As": 21.0, "Ge": 17.0, "Te": 62.0}, "method": "One cell of this glass, which learned potentials quenched from the melt and DFT then relaxed. One cell's values scatter about the glass's. The melts were cooled under a load, which was chosen to bring six trial glasses near their measured densities. So fast a quench leaves more disorder than a real glass has, and the composition may really crystallise or unmix. VASP then calculated the cells in r²SCAN+rVV10 at one k-point, without spin. A cell counts as relaxed if no force is over 0.15 eV/Å. A learned potential proposes how the ions follow a strain or a field, and directions in which it slides are pinned. That can leave one cell's modulus a fifth too high. The moduli are Voigt's averages, an upper bound. Neighbours are counted within 0.4 Å of the sum of their covalent radii but not across four-membered rings, and their means are over the atoms. The mean bond length averages each kind of bond's median. The formation energy is from the elements' crystals and molecules, whose runs had their own cutoff and k-meshes, with no correction. The electrons' responses are plain r²SCAN's. The spectrum is of independent electrons on a finer mesh, with the empty bands raised by HSE06's shift. Tauc's line is fitted where α is 100,000 to 400,000 per cm. The index is at 1550 nm, from that spectrum alone. The index leaves out the defects' absorption, below the Tauc gap or under 0.25 eV in r²SCAN. A nearly gapless cell's index can be a fifth from the others'.", "check_against_measurements": {"summary": "Against measurements on chalcogenide films and glasses, this method's mean error, and its root-mean-square error in a change, were: density 3% low and 4% (32 cases, and 1 with no value); Young's modulus 14% low and 20% (32 cases); index 7% high and 11% (18 cases); dielectric constant κ 4% high and 24% (8 cases, and 2 with no value); Tauc gap 22% low and 29% (27 cases). Over amorphous materials of all sorts, they were 1% high and 2% for 50 bond lengths, and 1% high and 13% for 53 coordination numbers. Between like materials the Tauc gap did no better than predicting no change. There were too few cases to judge dielectric constant κ. No formation energy or thermal conductivity was compared.", "properties": {"density": {"bar": "met", "least_change_taken_as_resolved": "10%"}, "Young's modulus": {"bar": "missed, with an error in a change of 20%, against a bar of 13% and 44% for predicting no change", "least_change_taken_as_resolved": "22%"}, "refractive index": {"bar": "missed, with an error in a change of 11%, against a bar of 3.5% and 22% for predicting no change", "least_change_taken_as_resolved": "13%"}, "mean bond length": {"bar": "missed, with an error in a change of 2.7% among films, against a bar of 2% and 22% for predicting no change", "least_change_taken_as_resolved": "4%"}, "mean coordination number": {"bar": "missed, with an error in a change of 13% (15% among films), against a bar of 10% and 69% for predicting no change", "least_change_taken_as_resolved": "17%"}}, "failed": {"Tauc gap, between like materials": "an error in a change of 29%, against a bar of 9% and 24% for predicting no change"}}, "atoms_in_the_cell": {"As": 20, "Ge": 17, "Te": 61}, "density_g_per_cm3": 5.386, "youngs_modulus_gpa": 21.743, "mean_coordination": 2.571, "mean_bond_length_angstrom": 2.668, "formation_energy_ev_per_atom": 0.08, "static_dielectric_constant": 27.488, "refractive_index": 4.493, "tauc_gap_ev": 0.608, "bulk_modulus_gpa": 15.623, "shear_modulus_gpa": 8.574, "electronic_dielectric_constant": 16.067, "hse06_gap_between_levels_at_gamma_ev": 0.799, "failures": [], "structure_from_the_learned_potential": {"cubic_cell_side_angstrom": 14.854, "positions_angstrom": {"As": [[7.154, 7.522, 11.043], [10.37, 13.577, 6.161], [9.171, 5.208, 1.135], [9.073, 0.205, 11.951], [13.547, 12.626, 6.017], [6.383, 2.657, 5.606], [7.289, 4.211, 3.89], [8.092, 13.807, 1.318], [9.785, 12.659, 2.86], [8.603, 14.163, 9.655], [3.635, 10.707, 3.032], [13.554, 13.9, 3.854], [8.369, 5.721, 5.531], [1.092, 12.014, 5.941], [11.885, 3.174, 5.89], [4.116, 2.107, 4.652], [14.122, 1.758, 12.911], [2.81, 10.924, 13.07], [7.931, 7.368, 0.755], [12.375, 5.001, 4.288]], "Ge": [[14.602, 9.973, 11.309], [10.831, 9.745, 6.828], [3.252, 2.162, 13.479], [0.768, 7.153, 3.243], [10.725, 9.273, 10.88], [10.93, 7.048, 9.826], [12.96, 5.501, 0.774], [12.651, 0.567, 11.265], [1.998, 3.884, 10.317], [0.396, 8.428, 14.692], [3.22, 5.395, 7.013], [11.625, 14.01, 14.64], [6.499, 10.595, 0.751], [1.717, 14.367, 6.095], [2.309, 4.848, 1.062], [14.51, 6.877, 8.187], [1.102, 11.94, 8.842]], "Te": [[11.24, 0.353, 4.243], [5.347, 0.6, 13.258], [6.841, 2.266, 11.602], [11.699, 11.86, 1.222], [13.589, 0.251, 8.769], [13.362, 3.577, 9.645], [7.817, 1.092, 4.017], [1.852, 8.601, 12.248], [10.603, 2.266, 11.337], [3.669, 8.146, 5.662], [5.694, 5.11, 8.029], [10.445, 0.5, 8.161], [0.199, 5.135, 14.167], [8.598, 9.272, 12.361], [0.444, 12.439, 11.518], [13.234, 6.189, 10.765], [0.926, 8.424, 5.58], [3.81, 2.994, 8.401], [4.964, 9.382, 13.732], [4.416, 10.883, 5.544], [13.983, 0.146, 0.13], [1.557, 0.876, 11.982], [12.344, 3.414, 2.229], [9.051, 10.121, 3.059], [1.69, 0.254, 8.591], [14.293, 4.059, 7.103], [8.433, 10.142, 5.745], [7.326, 11.277, 9.127], [3.219, 10.349, 9.217], [7.384, 3.759, 14.592], [4.938, 1.659, 2.193], [10.289, 6.627, 3.935], [5.117, 5.523, 3.319], [1.208, 4.663, 3.589], [13.25, 7.715, 2.24], [0.242, 1.055, 4.599], [2.163, 6.471, 9.284], [8.885, 5.6, 10.523], [4.271, 14.539, 5.677], [12.679, 10.351, 5.036], [3.502, 4.555, 12.523], [6.608, 0.899, 9.126], [0.959, 11.191, 0.123], [6.057, 6.23, 14.161], [10.887, 6.05, 14.155], [6.524, 7.88, 2.957], [14.263, 9.684, 8.77], [4.97, 12.551, 1.768], [11.284, 13.266, 12.1], [6.813, 8.635, 8.601], [2.343, 1.83, 1.067], [9.762, 0.829, 0.5], [7.804, 13.529, 5.427], [2.525, 7.823, 1.428], [9.565, 3.815, 6.922], [10.748, 11.18, 9.037], [4.797, 12.546, 9.643], [11.169, 7.174, 7.257], [1.241, 11.862, 3.202], [12.533, 9.355, 12.769], [7.942, 12.312, 14.045]]}}, "structure_relaxed_by_dft": {"cubic_cell_side_angstrom": 14.801, "positions_angstrom": {"As": [[6.906, 7.369, 10.88], [10.269, 13.614, 6.059], [9.142, 5.117, 1.136], [9.133, 0.002, 11.809], [13.439, 12.566, 5.894], [6.464, 2.591, 5.726], [7.248, 4.155, 3.939], [8.288, 13.864, 1.255], [9.972, 12.689, 2.82], [8.537, 13.903, 9.499], [3.815, 10.756, 3.258], [13.527, 13.893, 3.788], [8.326, 5.787, 5.481], [1.04, 11.93, 5.82], [11.886, 3.137, 5.772], [4.142, 2.136, 4.832], [14.242, 1.687, 12.675], [3.18, 10.485, 12.635], [7.938, 7.328, 0.829], [12.309, 4.963, 4.131]], "Ge": [[14.272, 10.072, 11.494], [10.765, 9.79, 6.633], [3.382, 2.222, 13.575], [0.626, 7.196, 3.201], [10.395, 9.36, 10.749], [10.792, 7.146, 9.733], [12.924, 5.36, 0.616], [12.741, 0.461, 11.017], [1.881, 3.842, 10.482], [0.717, 10.016, 0.639], [3.153, 5.319, 7.13], [11.706, 13.941, 14.388], [6.714, 10.615, 1.008], [1.686, 14.283, 6.163], [2.265, 4.952, 1.028], [14.498, 6.823, 8.298], [1.104, 11.537, 8.749]], "Te": [[11.199, 0.424, 4.159], [5.42, 0.538, 13.448], [6.802, 2.065, 11.612], [11.889, 11.887, 1.11], [13.364, 0.333, 8.418], [13.136, 3.652, 9.475], [7.771, 1.154, 3.836], [1.238, 8.665, 12.851], [10.652, 2.106, 11.258], [3.51, 7.963, 5.671], [5.619, 4.829, 8.085], [10.187, 0.592, 8.047], [0.215, 4.947, 13.972], [8.175, 9.314, 12.116], [0.284, 12.504, 11.187], [13.064, 6.186, 10.754], [0.763, 8.23, 5.694], [3.577, 2.843, 8.494], [4.931, 9.116, 14.165], [4.274, 10.694, 5.824], [14.116, 14.77, 14.658], [1.847, 0.829, 12.02], [12.189, 3.326, 2.119], [9.181, 10.113, 2.848], [1.446, 0.272, 8.656], [14.286, 4.15, 7.021], [8.381, 10.154, 5.495], [7.059, 11.12, 8.816], [3.12, 9.949, 9.519], [7.381, 3.588, 14.646], [4.984, 1.725, 2.371], [10.229, 6.626, 3.842], [5.062, 5.407, 3.212], [1.099, 4.7, 3.487], [13.065, 7.59, 2.056], [0.221, 1.068, 4.689], [2.179, 6.443, 9.448], [8.797, 5.608, 10.402], [4.24, 14.478, 5.81], [12.592, 10.317, 4.784], [3.608, 4.58, 12.479], [6.361, 0.56, 9.249], [2.472, 11.946, 14.792], [6.129, 6.163, 14.138], [10.8, 5.846, 13.988], [6.571, 7.714, 3.133], [14.006, 9.513, 8.983], [5.501, 12.619, 2.491], [11.364, 13.135, 11.822], [6.529, 8.467, 8.437], [2.364, 2.047, 1.196], [9.835, 0.878, 0.163], [7.805, 13.339, 4.953], [2.47, 8.055, 1.575], [9.615, 3.883, 6.819], [10.62, 11.231, 8.844], [4.578, 12.299, 9.681], [11.139, 7.249, 7.159], [1.448, 12.084, 3.124], [12.064, 9.5, 12.768], [7.984, 12.255, 14.022]]}}, "run_times": ["melt and quench on a learned NEP in LAMMPS, and an anneal on PET-MAD-S 1.6, 6 runs (98 to 102 atoms): 2,488 to 2,569 s each on 4 vCPUs (AMD EPYC).", "r²SCAN+rVV10 relaxation in VASP, 6 runs (98 to 102 atoms): 1,116 to 2,278 s each on 16 vCPUs (AMD EPYC, Intel Xeon).", "r²SCAN response to a field in VASP, 3 runs (98 to 102 atoms): 2,344 to 4,785 s each on 16 vCPUs (AMD EPYC, Intel Xeon).", "r²SCAN+rVV10 force constants in VASP, 3 runs (98 to 102 atoms): 533 to 897 s each on 16 vCPUs (AMD EPYC).", "r²SCAN+rVV10 elastic constants in VASP, 6 runs (98 to 102 atoms): 894 to 1,615 s each on 16 vCPUs (AMD EPYC, Intel Xeon).", "HSE06 levels in VASP, 4 runs (98 to 102 atoms): 216 to 354 s each on 16 vCPUs (AMD EPYC, Intel Xeon).", "r²SCAN optical spectrum in VASP, 4 runs (98 to 102 atoms): 773 to 883 s each on 16 vCPUs (AMD EPYC, Intel Xeon).", "r²SCAN response to a field in VASP, with no result: 6,803 s on 16 vCPUs (Intel Xeon)."]}